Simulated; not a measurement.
{"formula": "Li4PbMnO6", "space_group": "C2", "property": "electric field gradients and quadrupole couplings", "method": {"name": "r²SCAN+U (U = 1.7 eV on Mn)", "program": "dft", "known_error": "In our tests on 74 crystals, none a known magnet or with a U, 83 quadrupole couplings lay typically 10% from the measured ones, but small ones can be far off, and in four salts with nearly degenerate d orbitals Fe's Mössbauer splittings were mostly 1.6 to 3 times too large."}, "notes": ["The gradients are for atoms at rest. Vzz is the tensor's principal value of largest size. A coupling is the size of eQVzz/h, for the isotope's tabulated quadrupole moment Q (Stone, IAEA, INDC(NDS)-0833, 2021). A site's number counts its element's sites in the structure's order.", "Spin–orbit coupling is left out, which can move the gradients at and beside Pb. In our tests it moved some heavy elements' by next to nothing, and Bi's in Bi₂Se₃ by over half.", "We haven't compared a gradient at Pb with measurement, so the known error doesn't cover it.", "The gradients are those of the magnetic state, whose order, uneven filling of the orbitals or slight distortion can give a site a gradient or an asymmetry that the structure's symmetry forbids. Where it makes a site's atoms differ, the largest is given. An NQR line leaves out the hyperfine field of that order, which would split it.", "The remaining notes are on the crystal's structure and ground state.", "In our tests on oxides, the gap in r²SCAN with a U missed measured ones by 0.5 eV on average, and was about as often too wide as too narrow.", "r²SCAN+U can choose the wrong magnetic order, or give one to a crystal that really has none."], "values": {"sites": {"Li1": {"Vzz_1e21_V_per_m2": -0.136, "asymmetry": 0.52, "isotope": "7Li", "quadrupole_coupling_size_MHz": 0.131, "highest_NQR_line_MHz": 0.068}, "Li2": {"Vzz_1e21_V_per_m2": -0.154, "asymmetry": 0.61, "isotope": "7Li", "quadrupole_coupling_size_MHz": 0.149, "highest_NQR_line_MHz": 0.079}, "Li3": {"Vzz_1e21_V_per_m2": 0.133, "asymmetry": 0.76, "isotope": "7Li", "quadrupole_coupling_size_MHz": 0.129, "highest_NQR_line_MHz": 0.07}, "Li4": {"Vzz_1e21_V_per_m2": 0.024, "asymmetry": 0.57, "isotope": "7Li", "quadrupole_coupling_size_MHz": 0.023, "highest_NQR_line_MHz": 0.012}, "Pb": {"Vzz_1e21_V_per_m2": 11.8, "asymmetry": 0.04}, "Mn": {"Vzz_1e21_V_per_m2": -0.52, "asymmetry": 0.47, "Vzz_axis": "at 15° to its shortest bond (to O)", "isotope": "55Mn", "quadrupole_coupling_size_MHz": 4.12, "highest_NQR_line_MHz": 1.19}, "O1": {"Vzz_1e21_V_per_m2": -7.32, "asymmetry": 0.59, "isotope": "17O", "quadrupole_coupling_size_MHz": 4.53, "highest_NQR_line_MHz": 1.28}, "O2": {"Vzz_1e21_V_per_m2": -6.9, "asymmetry": 0.58, "isotope": "17O", "quadrupole_coupling_size_MHz": 4.27, "highest_NQR_line_MHz": 1.21}, "O3": {"Vzz_1e21_V_per_m2": -7.16, "asymmetry": 0.55, "isotope": "17O", "quadrupole_coupling_size_MHz": 4.43, "highest_NQR_line_MHz": 1.26}}}, "structure": {"cell": {"a": 5.204, "b": 9.197, "c": 5.115, "beta": 108.22}, "sites": [["Li", "2a", 0, 0, 0], ["Li", "2a", 0, 0.2888, 0], ["Li", "2a", 0, 0.671, 0], ["Li", "2b", 0, 0.8184, 0.5], ["Pb", "2b", 0, 0.4842, 0.5], ["Mn", "2b", 0, 0.1534, 0.5], ["O", "4c", 0.221, 0.0078, 0.733], ["O", "4c", 0.23, 0.1525, 0.2713], ["O", "4c", 0.2204, 0.3026, 0.7341]], "relaxed_in": "r²SCAN+U (U = 1.7 eV on Mn)", "starting_structure": "a calculated one from the Open Quantum Materials Database"}, "ground_state": {"method": "r²SCAN+U", "program": "dft", "energy_above_hull_meV_per_atom": 31, "magnetic_order": "antiferromagnetic"}, "notes_on_the_results": {"notes": ["By Löwdin's projections, Mn's d orbitals hold 4.98 electrons, and dxy + dx²−y² − (dxz + dyz)/2 − dz² is +0.01, with z along the axis of Vzz. These counts move charge from anions to cations, so they compare only between sites with like neighbours, and to about 0.03 electron. A positive imbalance makes Vzz more positive, but uneven p orbitals, which aren't counted, often outweigh it."]}, "run_times": {"this_property": ["r²SCAN+U single point with electric field gradients (24 atoms, 168 k-points, spin-polarised): 69 s on 16 vCPUs (Intel Xeon).", "r²SCAN+U single point (24 atoms, 168 k-points, spin-polarised): 92 s on 16 vCPUs (Intel Xeon).", "Together these used 43 vCPU-minutes."]}}